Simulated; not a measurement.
{"formula": "Na3VB6O13", "space_group": "P2_12_12_1", "property": "the gap, split-off energies, and Rashba and valley splittings of an insulator", "method": {"name": "a study of the band edges with spin–orbit coupling, starting from the crystal as relaxed in r²SCAN", "program": "dft", "settings": {"functional": "r2SCAN"}, "run_in": "r²SCAN with spin–orbit coupling", "as_run": ["The DFT code calculated the crystal again in r²SCAN with spin–orbit coupling, self-consistently and with no atom moved."], "in_general": "The DFT code finds the band edges self-consistently with spin–orbit coupling, on the ground state's structure. A Rashba or other linear coefficient is half the slope at which the spins' branches part, from where time reversal joins them. In r²SCAN, split-off energies lie typically 5% under the measurements in Carrier and Wei (arXiv:cond-mat/0403409). One giant Rashba splitting matches Sakano's photoemission (arXiv:1205.3005). The gaps are too narrow. The DFT code gives the levels and spins. Our own scripts take their differences and slopes, and take the crystal field out of a split-off energy by Hopfield's model."}, "notes": ["The DFT code calculated the crystal again in r²SCAN with spin–orbit coupling, self-consistently and with no atom moved."], "values": {"band_gap_with_spin–orbit_coupling_in_r²SCAN_in_eV": 3.85, "split-off_energy_of_the_valence_edge_in_r²SCAN_in_eV": null, "spin_splitting_at_the_valence_edge_in_r²SCAN_in_meV": 0, "linear_coefficient_of_the_valence_edge's_spin_splitting_in_r²SCAN_in_eV_Å": 0.0, "share_of_Rashba's_pattern_in_the_valence_edge's_spins_in_r²SCAN_in_%": 0, "share_of_the_valence_edge's_spins_on_one_axis_in_r²SCAN_in_%": null, "overall_share_of_the_valence_edge's_spins_on_one_axis_in_r²SCAN_in_%": null, "split-off_energy_of_the_conduction_edge_in_r²SCAN_in_eV": null, "spin_splitting_at_the_conduction_edge_in_r²SCAN_in_meV": 0, "linear_coefficient_of_the_conduction_edge's_spin_splitting_in_r²SCAN_in_eV_Å": 0.0, "share_of_Rashba's_pattern_in_the_conduction_edge's_spins_in_r²SCAN_in_%": 0, "share_of_the_conduction_edge's_spins_on_one_axis_in_r²SCAN_in_%": null, "overall_share_of_the_conduction_edge's_spins_on_one_axis_in_r²SCAN_in_%": null, "valley_splitting_of_the_valence_edge_in_r²SCAN_in_meV": 0}, "structure": {"cell": {"a": 7.657, "b": 10.181, "c": 12.463}, "sites": [["Na", "4a", 0.1306, 0.0046, 0.0196], ["Na", "4a", 0.2326, 0.291, 0.2638], ["Na", "4a", 0.243, 0.7261, 0.2621], ["V", "4a", 0.0502, 0.989, 0.7466], ["B", "4a", 0.0327, 0.6299, 0.0778], ["B", "4a", 0.033, 0.3707, 0.0767], ["B", "4a", 0.094, 0.0014, 0.2741], ["B", "4a", 0.1972, 0.2739, 0.5056], ["B", "4a", 0.1997, 0.7261, 0.5047], ["B", "4a", 0.2258, 0.5015, 0.9424], ["O", "4a", 0.0259, 0.8439, 0.8027], ["O", "4a", 0.0293, 0.1174, 0.3111], ["O", "4a", 0.0436, 0.0992, 0.8432], ["O", "4a", 0.0353, 0.8846, 0.3138], ["O", "4a", 0.1066, 0.8395, 0.497], ["O", "4a", 0.1117, 0.5003, 0.0414], ["O", "4a", 0.1138, 0.1574, 0.4916], ["O", "4a", 0.122, 0.5169, 0.8442], ["O", "4a", 0.1561, 0.3856, 0.4484], ["O", "4a", 0.1663, 0.7285, 0.0761], ["O", "4a", 0.1696, 0.2737, 0.0794], ["O", "4a", 0.1746, 0.6207, 0.4372], ["O", "4a", 0.2243, 0.0013, 0.1978]], "relaxed_in": "r²SCAN", "starting_structure": "a measured one from the Crystallography Open Database"}, "notes_on_the_results": {"notes": ["Band gap with the coupling: 3.85 eV, direct, at Γ, against 3.85 eV without it.", "Without the coupling, neither edge is a threefold level that lies clear of the other bands, so no split-off energy is given.", "Spins at the valence edge: the band's two branches lie within 1 meV of each other. Near Γ they have no splitting that is linear in k, or one with a coefficient under 0.05 eV Å.", "Spins at the conduction edge: the band's two branches lie within 1 meV of each other. Near Γ they have no splitting that is linear in k, or one with a coefficient under 0.05 eV Å."]}, "run_times": {"this_calculation": ["r²SCAN+SOC single point with band energies (92 atoms, 12 k-points, with a search for the band edges over many further k-points): 11 min on 16 vCPUs (Intel Xeon)."]}}